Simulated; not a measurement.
{"formula": "KAgPo", "space_group": "P4/nmm", "property": "orbital make-up of the electronic states", "method": {"name": "r²SCAN+rVV10, with Löwdin's projections of the states", "program": "our DFT code", "known_error": "In our tests on 61 crystals, our DFT code and VASP agreed within 0.05 eV on a centre and 1 point on a share nine times in ten, but another choice of orbitals often changes a share by 10 to 60% of itself, and typically moves a centre by 0.1 eV, or by 0.3 for an early metal's d and 0.7 for a metal's p."}, "notes": ["Our DFT code projects the states on free atoms' orbitals, made orthogonal by Löwdin's method, and our own script averages over energy, so counts and shares are approximate.", "A shell's centre is the mean energy of the middle 80% of its filled states, over all its element's atoms, and its marks are the means around their 10% and 90% points. Its count includes its share of the bonds, so a formally empty shell has one too.", "Energies are from the valence-band top, and states are counted down to −12 eV, or −17 for K 3p and Po 6p. A shell may have gaps between its marks, so its centre is a mean and needn't be a level. Weight in a distant band can pull a mark far out, and the centre too.", "The shares of the highest filled and the lowest empty state are means over any states that are degenerate with them. Those within 0.3 eV can differ, since a flatter band nearby can outweigh that state.", "These states are calculated without spin–orbit coupling, which would split Po 6p, and could mix or swap the make-up of the band edges.", "The remaining notes are on the crystal's structure and ground state.", "Nearly all the compounds of Po from which the hull is built are copies of like elements' compounds, so a missing competing phase is likelier than usual.", "Without spin–orbit coupling, the gap in r²SCAN+rVV10 of a compound of Pb, Bi or Po can be far wider than the real one, as it is in PbTe and Bi₂Te₃.", "With spin–orbit coupling a gap in r²SCAN+rVV10 is usually too narrow, so it needn't be nearer the real one than the gap without."], "caution": "Some of these results are doubtful; see the notes after them.", "structure": {"origin_choice": 2, "cell": {"a": 4.891, "c": 7.971}, "sites": [["K", "2c", 0.25, 0.25, 0.3231], ["Ag", "2a", 0.75, 0.25, 0], ["Po", "2c", 0.25, 0.25, 0.7819]], "relaxed_in": "r²SCAN+rVV10", "starting_structure": "a guess, made by putting other elements into another crystal's structure, with its cell estimated from like compounds, by learned potentials and a fit to DFT's volumes"}, "values": {"filled_shells": {"K 3p": {"electrons_per_atom": 6.0, "centre_eV": -14.52, "lower_mark_eV": -14.6, "upper_mark_eV": -14.5}, "Ag 4d": {"electrons_per_atom": 9.9, "centre_eV": -4.03, "lower_mark_eV": -4.5, "upper_mark_eV": -2.8}, "Po 6p": {"electrons_per_atom": 5.0, "centre_eV": -2.06, "lower_mark_eV": -4.4, "upper_mark_eV": -0.6}}, "shares_within_0.3_eV_of_the_valence_band_top_percent": {"Po 6p": 82, "Ag 4d": 15, "the rest": 3}, "shares_within_0.3_eV_of_the_conduction_band_bottom_percent": {"Po 6p": 17, "Ag 4d": 1, "the rest": 82}, "shares_of_the_highest_filled_state_percent": {"Po 6p": 84, "Ag 4d": 15, "the rest": 1}, "shares_of_the_lowest_empty_state_percent": {"Po 6p": 8, "the rest": 92}}, "ground_state": {"method": "r²SCAN+rVV10", "program": "our DFT code", "energy_above_hull_meV_per_atom": 7, "magnetic_order": "none"}, "notes_on_the_results": {"notes": ["The highest energy at which K 3p holds most of the states is −14.47 eV, and the next band begins 1.55 eV above that.", "At the conduction-band bottom the band is so light that few k-points lie near it, so the shares within 0.3 eV of it may be off by 10 points.", "The rest of the states lies in shells that aren't named, such as most elements' outer s, or in no orbital, as between the atoms. At the conduction-band bottom it is so large that the named shells are a poor description. Most metals' empty p shells aren't projected on, so their neighbours' counts and shares take in part of that weight."]}, "run_times": {"this_property": ["Our DFT code, r²SCAN+rVV10 single point with density of states (6 atoms, 144 k-points, 1,008-point k-mesh for the density of states): 16 s on 16 vCPUs (Intel Xeon)."]}}